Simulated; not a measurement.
{"formula": "V2OF8", "space_group": "P2/c", "property": "orbital make-up of the electronic states", "method": {"name": "r²SCAN+rVV10, with Löwdin's projections of the states", "program": "our DFT code", "known_error": "In our tests on 61 crystals, our DFT code and VASP agreed within 0.05 eV on a centre and 1 point on a share nine times in ten, but another choice of orbitals often changes a share by 10 to 60% of itself, and typically moves a centre by 0.1 eV, or by 0.3 for an early metal's d and 0.7 for a metal's p."}, "notes": ["Our DFT code projects the states on free atoms' orbitals, made orthogonal by Löwdin's method, and our own script averages over energy, so counts and shares are approximate.", "A shell's centre is the mean energy of the middle 80% of its filled states, over all its element's atoms, and its marks are the means around their 10% and 90% points. Its count includes its share of the bonds, so a formally empty shell has one too.", "What a shell has below the lowest energy that is counted, as in the 2s bands of N, O and F, is left out, so its count can be short.", "Energies are from the valence-band top, and states are counted down to −12 eV. A shell may have gaps between its marks, so its centre is a mean and needn't be a level. Weight in a distant band can pull a mark far out, and the centre too.", "The shares of the highest filled and the lowest empty state are means over any states that are degenerate with them. Those within 0.3 eV can differ, since a flatter band nearby can outweigh that state.", "The rest of the states lies in shells that aren't named, such as most elements' outer s, or in no orbital, as between the atoms. Most metals' empty p shells aren't projected on, so their neighbours' counts and shares take in part of that weight.", "The remaining notes are on the crystal's structure and ground state.", "In our tests on thirteen oxides of pentavalent V, the gap in r²SCAN was from 13% narrower than the measured one to 30% wider, and more often wider."], "caution": "The crystal's structure or ground state is in some doubt; see the notes after the results.", "values": {"filled_shells": {"V 3d": {"electrons_per_atom": 2.7, "centre_eV": -3.57, "lower_mark_eV": -4.6, "upper_mark_eV": -1.8}, "O 2p": {"electrons_per_atom": 4.6, "centre_eV": -1.54, "lower_mark_eV": -4.0, "upper_mark_eV": -0.1}, "F 2p": {"electrons_per_atom": 5.4, "centre_eV": -2.29, "lower_mark_eV": -4.1, "upper_mark_eV": -0.7}}, "shares_within_0.3_eV_of_the_valence_band_top_percent": {"F 2p": 55, "O 2p": 41, "V 3d": 4, "the rest": 1}, "shares_within_0.3_eV_of_the_conduction_band_bottom_percent": {"V 3d": 75, "F 2p": 22, "O 2p": 1, "the rest": 2}, "shares_of_the_highest_filled_state_percent": {"F 2p": 59, "O 2p": 39, "V 3d": 2}, "shares_of_the_lowest_empty_state_percent": {"V 3d": 77, "F 2p": 20, "O 2p": 1, "the rest": 2}}, "structure": {"cell": {"a": 8.255, "b": 4.907, "c": 14.493, "beta": 105.98}, "sites": [["V", "4g", 0.0393, 0.0681, 0.1565], ["V", "4g", 0.4208, 0.2345, 0.621], ["O", "4g", 0.1965, 0.0718, 0.6287], ["F", "2e", 0, 0.8005, 0.25], ["F", "2f", 0.5, 0.9285, 0.25], ["F", "4g", 0.0202, 0.3793, 0.1004], ["F", "4g", 0.1313, 0.0836, 0.9235], ["F", "4g", 0.1516, 0.2122, 0.2742], ["F", "4g", 0.3266, 0.3611, 0.5103], ["F", "4g", 0.3552, 0.4968, 0.6818], ["F", "4g", 0.3809, 0.3487, 0.8664], ["F", "4g", 0.4511, 0.0915, 0.0831]], "relaxed_in": "r²SCAN+rVV10", "starting_structure": "a calculated one from the Materials Project"}, "ground_state": {"method": "r²SCAN+rVV10", "program": "our DFT code", "energy_above_hull_meV_per_atom": 18, "magnetic_order": "none"}, "notes_on_the_results": {"notes": ["The remaining notes are on the crystal's structure and ground state.", "The crystal's relaxation moved far from the starting structure."]}, "run_times": {"this_property": ["Our DFT code, r²SCAN+rVV10 single point with density of states (44 atoms, 60 k-points, 336-point k-mesh for the density of states): 1.9 min on 16 vCPUs (AMD EPYC)."]}}